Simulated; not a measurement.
{"formula": "Y5Pt2Au", "space_group": "I4/mcm", "property": "magnetic ground state among collinear orders", "method": {"name": "r²SCAN", "program": "dft", "known_error": "On metals with no moment on V to Ni or in an f shell in our tests, it told rightly whether a magnet has a net moment or is an antiferromagnet in 4 of 7, gave moments to 7 of 18 that have no magnetic order, and made weak magnets' moments several times too large. Its competing phases and elements may have used any of our builds. Put on one zero, their energies agreed within 0.13 meV per atom in nine of ten, but about one magnetic run in fifty ended in another state."}, "notes": ["The moments are spins alone, and a site's is that within a sphere whose radius is about 0.4 of its atom's shortest bond.", "A label such as Y1 counts that element's sites, in the structure's order.", "The values with spin–orbit coupling rest on a further run, with no atom moved and the spins started along c. All the others leave it out."], "caution": "Some of these results are doubtful; see the notes after them.", "structure": {"cell": {"a": 7.766, "c": 13.163}, "sites": [["Y", "4c", 0, 0, 0], ["Y", "16l", 0.1616, 0.6616, 0.1412], ["Pt", "8h", 0.3638, 0.8638, 0], ["Au", "4a", 0, 0, 0.25]], "relaxed_in": "r²SCAN", "starting_structure": "a calculated one from the Alexandria database"}, "values": {"magnetic_order": "ferromagnetic", "kind_of_order_is_decided_in_this_method": false, "net_moment_μB_per_formula_unit": 0.81, "magnetisation_T": 0.047, "site_moments_μB": {"Y1": 0.07, "Y2": 0.05}, "spin_polarisation_at_fermi_level_percent": -2, "with_spin_orbit": {"net_spin_moment_μB_per_formula_unit": 0.63}, "without_it_on_the_same_k_points": {"net_spin_moment_μB_per_formula_unit": 0.64}, "list_of_orders": [{"order": "parallel spins", "energy_meV_per_magnetic_atom": 0}, {"order": "no moments", "energy_meV_per_magnetic_atom": 5.6}]}, "ground_state": {"method": "r²SCAN", "program": "dft", "energy_above_hull_meV_per_atom": 25}, "notes_on_the_results": {"notes": ["By their coarse meshes of k-points, the list's energies can be several meV off.", "The polarisation is averaged over about 0.1 eV, and is negative since it favours the minority spin.", "The magnetic order is undecided, since a rougher run with opposed spins, which are slight within the atomic spheres, ended near or below parallel spins and wasn't followed up. The values are for the lowest of the other states. DFT often gives a metal weak moments that the real one lacks, so this one's may not be real.", "No state is clearly lower than this one, of those found from seven collinear starts. The list's distances and energies, per Y, are from rougher runs with fewer k-points, on the structure relaxed from parallel spins. With the two compared states relaxed and with the full k-points, the best other state lies 4.7 meV per Y higher. One rougher run, whose opposed spins are slight within the atomic spheres, ended 0.5 meV per Y above parallel spins, and isn't counted among the other states. So parallel spins may lead by less or not at all."]}}